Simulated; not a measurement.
{"subject": "Segregation of Sb in place of Si to the coincidence interface of tetragonal MoSi2(110) with N-terminated WC-type TaN(0001)", "series": ["Guests in place of Si at the coincidence interface of tetragonal MoSi2(110) with N-terminated WC-type TaN(0001), in which the guest changes", "Sb in place of Si at the interfaces of MoSi2 (C11b), in which the other material or the faces that meet changes"], "method": "Plane-wave PAW r²SCAN, at a cutoff of 510 eV, with no spin–orbit coupling, zero-point energy or entropy. The periodic cell has 141 sites and one guest for every 0.71 nm² of the interface, 9.0 Å from its images. Its size is fixed, and its second interface, whose atoms are held, is 14.3 Å away across the MoSi2. The learned potential PET-MAD proposed forms at the interface from 72 starts. r²SCAN relaxed 7 of those forms, mostly the likeliest to be lowest. The perfect crystal, in a cell of 81 sites, was searched likewise. Throughout, the perfect crystal included, the guest replaces one Si atom. It may prefer another sort of site, which isn't compared here. A guest beside a vacancy wasn't tried, and a large one may lie lower there. Nor was it tried on the sites of the TaN or inside that, where it may lie lower. Relaxations ran to 0.015 eV/Å, looser than the program's default, on 6 k-points with a Gaussian smearing of 0.25 eV. Each energy is a single point on 33 k-points, at a smearing of 0.15 eV, with a search for lower electronic states, extrapolated to no smearing. In those the program solves a few k-points and interpolates to the rest, which isn't its default, and the search's trials take a coarser mesh. The other cells' meshes are about as dense. The other methods are such single points on r²SCAN's lowest structures, scaled to their own volume of MoSi2: PBEsol (480 eV, lengths × 0.9978) and RPBE (480 eV, lengths × 1.0101). Neighbours are an element's atoms up to 1.25 times as far as its nearest. A segregation energy is a form's energy less that of the guest's lowest form in the perfect crystal, so a negative one means that the interface binds it. The perfect crystal's lowest form was also relaxed in r²SCAN in a cell of 432 sites. That changes its lowest energy by -0.06 eV in r²SCAN, -0.06 eV in PBEsol and -0.06 eV in RPBE, and the segregation energies count from there. Whether the guest would dissolve or precipitate isn't tested.", "known_errors": "In our tests on 6 cases at interfaces, twice the area moved the lowest segregation energy by 0.04 eV on average (8% of the mean size, and at most 0.11 eV), and the change in the work of separation by 0.07 eV on average (8% of the mean size, and at most 0.18 eV). Harder searches on other potentials found a form over 0.05 eV lower, in the bulk or at the interface, in none of 20 random cases, and on the faces in 4 of 20. None of those tests had a compound wire or SiO2. In MoSi2 and WSi2 a defect's energy can converge slowly with the cell's size. So a weak binding's sign may differ at a lower coverage. ", "lab_check": "Too few measurements could be compared to pass or fail our segregation energies at interfaces. Against the only one, a loosely measured enthalpy at Al's interface with Al₂O₃, r²SCAN bound the guest too weakly, by 57% of the measured size.", "clean_interface": {"method": "r²SCAN", "surface_cells_of_wire_and_partner": [4, 9], "angle_between_their_shortest_lattice_vectors_deg": 0.1, "wire_strain_percent": 0, "partner_principal_strains_percent": [2.8, 2.5], "wire_thickness_A": 14.3, "partner_thickness_A": 10.6, "wire_atoms_in_a_full_layer": 12, "wire_atoms_added_at_the_interface": 6, "wires_outer_layers": [{"atoms": 6, "spacing_from_the_partners_first_layer_A": 1.35}, {"atoms": 12, "spacing_from_the_partners_first_layer_A": 3.45}], "pairs_across_the_interface": {"Mo-N": {"shortest_A": 2.06, "within_2.7_A": {"pairs_per_nm2": 8.5, "mean_A": 2.26}}, "Mo-Ta": {"shortest_A": 2.85, "within_3.89_A": {"pairs_per_nm2": 7.1, "mean_A": 3.18}}, "Si-N": {"shortest_A": 1.71, "within_2.18_A": {"pairs_per_nm2": 9.9, "mean_A": 1.8}}, "Si-Ta": {"shortest_A": 2.56, "within_3.37_A": {"pairs_per_nm2": 7.1, "mean_A": 2.83}}}, "work_of_separation_J_m2": 3.42, "parted_face": "The faces keep the interface's own arrangement or number of atoms, so they aren't both perfect.", "work_of_adhesion_against_a_perfect_face_J_m2": 2.63, "work_of_parting_one_layer_within_the_wire_J_m2": 4.0, "found_by": "learned potentials' searches over translations and the number of the wire's formula units, with the lowest forms relaxed in r²SCAN. The orientation and termination were chosen, and the interface was kept sharp.", "antisites": "The clean interface already has Si near a site of the crystal's Mo (0.3 Å from the plane). Sites here are named by their atoms in the clean cell. So a guest or vacancy in such an atom's place is really on the other sublattice, and its binding includes that antisite's removal, while the other element in its place restores the crystal's order."}, "in_the_perfect_crystal": [{"form": "in place of Si", "r²SCAN": {"site_without_the_guest": {"neighbours": "9 Si at a mean 2.88 Å and 5 Mo at a mean 2.60 Å", "Voronoi_volume_A3": 13.4}, "guest_to_neighbours_A": {"Mo": [2.65, 2.67, 2.67, 2.67, 2.67], "Si": [2.69, 2.72, 2.72, 2.72, 2.72, 3.22, 3.22, 3.22, 3.22]}, "guest_Voronoi_volume_A3": 14.5, "largest_move_of_the_host_A": 0.11, "guest_Bader_charge_e": -0.04}}], "at_the_interface": [{"form": "in place of Si, 0.8 Å from the plane", "such_places_per_nm2": 1.41, "r²SCAN": {"site_without_the_guest": {"neighbours": "4 Si at a mean 2.55 Å and 4 Mo at a mean 2.60 Å", "Voronoi_volume_A3": 15.7}, "guest_off_that_site_A": 1.3, "guest_to_neighbours_A": {"N": [2.24], "Si": [2.78, 2.87, 2.94, 3.22, 3.25, 3.25], "Mo": [2.8, 2.91, 3.05]}, "guest_Voronoi_volume_A3": 18.6, "largest_move_of_the_host_A": 1.26, "guest_Bader_charge_e": 0.46, "segregation_energy_eV": -1.55}}, {"form": "in place of Si, 1.3 Å from the plane (the roomiest site)", "such_places_per_nm2": 1.41, "r²SCAN": {"site_without_the_guest": {"neighbours": "4 Si at a mean 2.54 Å and 4 Mo at a mean 2.61 Å", "Voronoi_volume_A3": 16.4}, "guest_off_that_site_A": 0.72, "guest_to_neighbours_A": {"Si": [2.71, 2.73, 2.76, 3.13, 3.18, 3.26], "Mo": [2.72, 2.76, 2.8, 3.28], "N": [2.88, 3.49]}, "guest_Voronoi_volume_A3": 18.8, "largest_move_of_the_host_A": 0.15, "guest_Bader_charge_e": 0.13, "segregation_energy_eV": -1.49}}, {"form": "in place of Si, 2.0 Å from the plane", "such_places_per_nm2": 1.41, "r²SCAN": {"site_without_the_guest": {"neighbours": "4 Si at a mean 2.63 Å, 5 Mo at a mean 2.65 Å and 3 N at a mean 3.92 Å", "Voronoi_volume_A3": 15.5}, "guest_to_neighbours_A": {"Mo": [2.62, 2.69, 2.7, 2.76, 2.9], "Si": [2.62, 2.7, 2.9, 2.96], "N": [3.19]}, "guest_Voronoi_volume_A3": 17.3, "largest_move_of_the_host_A": 0.2, "guest_Bader_charge_e": -0.06, "segregation_energy_eV": -1.11}}, {"form": "in place of Si, 2.1 Å from the plane", "such_places_per_nm2": 1.41, "r²SCAN": {"site_without_the_guest": {"neighbours": "5 Si at a mean 2.55 Å and 4 Mo at a mean 2.59 Å", "Voronoi_volume_A3": 13.7}, "guest_off_that_site_A": 0.53, "guest_to_neighbours_A": {"Mo": [2.63, 2.71, 2.75, 3.01], "Si": [2.69, 2.69, 2.75, 2.97, 3.01, 3.16], "N": [3.28, 3.57, 3.72]}, "guest_Voronoi_volume_A3": 18.1, "largest_move_of_the_host_A": 1.26, "guest_Bader_charge_e": 0.0, "segregation_energy_eV": -0.87}}, {"form": "in place of Si, 2.0 Å from the plane", "such_places_per_nm2": 1.41, "r²SCAN": {"site_without_the_guest": {"neighbours": "5 Mo at a mean 2.59 Å, 4 Si at a mean 2.65 Å and 2 N at a mean 3.77 Å", "Voronoi_volume_A3": 14.6}, "guest_to_neighbours_A": {"Mo": [2.56, 2.61, 2.71, 2.75, 2.82], "Si": [2.64, 2.67, 2.89, 2.93, 3.23], "N": [3.24, 4.04]}, "guest_Voronoi_volume_A3": 16.6, "largest_move_of_the_host_A": 1.04, "guest_Bader_charge_e": -0.07, "segregation_energy_eV": -0.72}}, {"form": "in place of Si, 2.1 Å from the plane", "such_places_per_nm2": 1.41, "r²SCAN": {"site_without_the_guest": {"neighbours": "5 Si at a mean 2.56 Å and 4 Mo at a mean 2.58 Å", "Voronoi_volume_A3": 13.7}, "guest_off_that_site_A": 0.45, "guest_to_neighbours_A": {"Mo": [2.65, 2.69, 2.72, 2.96], "Si": [2.7, 2.7, 2.72, 2.78, 2.94, 3.05], "N": [3.48, 3.48, 3.78]}, "guest_Voronoi_volume_A3": 17.6, "largest_move_of_the_host_A": 0.92, "guest_Bader_charge_e": -0.02, "segregation_energy_eV": -0.47}}, {"form": "in place of Si, 0.4 Å from the plane, towards the TaN (the tightest site)", "such_places_per_nm2": 1.41, "r²SCAN": {"site_without_the_guest": {"neighbours": "3 N at a mean 1.84 Å", "Voronoi_volume_A3": 13.0}, "guest_to_neighbours_A": {"N": [2.02, 2.06, 2.15], "Mo": [2.5]}, "guest_Voronoi_volume_A3": 15.3, "largest_move_of_the_host_A": 0.18, "guest_Bader_charge_e": 1.57, "segregation_energy_eV": 0.22}}], "lowest_form": {"segregation_energy_eV": {"r²SCAN": -1.55, "PBEsol": -1.53, "RPBE": -1.37}, "agreement": "The methods agree on the sign. In r²SCAN, PBEsol and RPBE the interface binds the guest. They span 0.18 eV, or 12% of the largest."}, "cohesion": {"method": "The cell is parted between its two materials by 13 Å of vacuum, with a dipole correction, and relaxed. The change in the work of separation is the guest's energy on the faces less that in its lowest form at the interface (Rice and Wang's measure), so a positive one strengthens it and a negative one embrittles it. This is ideal brittle parting, with no plasticity, and it matters only as far as the guest gathers there. r²SCAN relaxed 9 of the potential's forms on the faces. The two materials stay joined at the cell's second interface.", "lab_check": "This sort missed its lab check, of the sign of a guest's effect on adhesion. With the guest in the lowest form that counted on either face, r²SCAN (in some cases r²SCAN+rVV10) had the right sign in 12 of 13 cases where it lowers a measured adhesion, and in 6 of 11 where it raises one (3 of 11 before we found values on oxides' faces unsound, and stopped counting them). With the guest kept on the wire's face those were 9 of 13 and 9 of 11. Most of the measurements are loose, and a bare face can be far more reactive than a real one.", "doubts": ["Some of these results are doubtful; see the notes after them."], "with_the_guest_on_the_face_of_the_wire": {"form": "in place of Si, 0.3 Å beyond the outermost plane of the face of MoSi2", "r²SCAN": {"site_without_the_guest": {"neighbours": "3 Si at a mean 2.63 Å and 2 Mo at a mean 2.53 Å"}, "guest_off_that_site_A": 0.65, "guest_to_neighbours_A": {"Si": [2.68, 2.89], "Mo": [2.72, 2.95]}, "largest_move_of_the_host_A": 0.26, "guest_Bader_charge_e": -0.23, "change_in_work_function_eV": 0.11, "segregation_energy_eV": -3.25}, "change_in_work_of_separation_eV_per_guest": {"r²SCAN": -1.7, "PBEsol": -1.51, "RPBE": -1.71}}, "with_the_guest_on_the_face_of_the_other_material": {"form": "1.5 Å beyond the outermost plane of the face of TaN, with one Si site left empty on the other face", "r²SCAN": {"site_without_the_guest": {"neighbours": "3 Si at a mean 2.63 Å and 2 Mo at a mean 2.53 Å"}, "guest_to_neighbours_A": {"N": [2.13, 2.13, 2.13], "Ta": [2.74]}, "largest_move_of_the_host_A": 1.19, "guest_Bader_charge_e": 1.56, "change_in_work_function_eV": -1.46}}, "notes_on_the_results": {"doubts": ["In r²SCAN, on the faces, the cell without the guest is magnetic, which may be an artefact.", "So its faces are metastable, and the value of a guest that disturbs them is unsure by up to about 0.9 eV."]}}, "structure": {"about": "The lowest form at the interface, relaxed in r²SCAN, in Å, from the guest outwards. The interface is normal to z.", "cell": [[9.035, 0.0, 0.0], [4.496, 7.837, 0.0], [0.503, -0.389, 24.841]], "atoms": "Sb 0.00 0.00 0.00; N -0.36 0.37 2.18; Si -2.07 1.20 -1.41; Mo 0.12 2.50 -1.25; Si 2.35 1.03 -1.28; Mo -2.22 -1.39 -1.27; Si 0.06 -2.66 -1.27; Mo 2.35 -1.53 -1.21; Si -1.53 -2.75 0.67; Si -0.31 3.06 1.04; Si 2.71 -1.29 1.26; N 1.26 -2.13 2.15; N 2.65 0.34 2.12; Si -3.40 0.63 0.46; Si -1.00 -0.83 -3.42; Ta 1.12 -0.42 3.46; N -1.88 -2.21 2.26; Mo 1.28 0.48 -3.55; Mo 2.83 2.53 0.67; N 1.09 3.08 2.14; Ta -1.86 -0.45 3.42; Mo 0.77 -3.82 0.85; N -3.37 0.47 2.17; Si -0.95 1.76 -3.52; Ta -0.36 2.12 3.48; N -1.74 3.10 2.09; Si 1.24 -2.12 -3.48; Si -2.15 3.72 -1.21; Ta -0.32 -3.04 3.48; Si 2.23 3.87 -1.31; Si -4.52 -0.25 -1.35; Mo -3.28 0.47 -3.51; Si 1.25 3.07 -3.52; Ta 2.61 2.14 3.47; N -0.38 0.42 4.92; Mo -0.99 -3.47 -3.49; Si 3.47 -0.87 -3.53; Si -3.26 -2.13 -3.50; Si 3.52 1.76 -3.50; Ta 2.66 -3.07 3.48; Mo 4.65 2.38 -1.29; Si -4.46 -2.76 -1.23; Ta 4.17 -0.41 3.46; N 1.14 -2.18 4.94; N 2.64 0.45 4.91; N 4.13 3.02 2.27; N -1.88 -2.18 4.91; Ta -3.41 -3.01 3.44; Si 0.15 -0.21 -5.76; N -5.01 -2.10 2.17; N 1.13 3.06 4.90; N -3.37 0.46 4.89; N -1.88 3.04 4.91; Si -2.13 1.09 -5.77; Mo 0.13 2.41 -5.78; Si 2.39 1.09 -5.74; Mo -2.11 -1.52 -5.75; Si 0.14 -2.83 -5.76; Mo 2.40 -1.52 -5.78; Ta 1.12 -0.43 6.34; Ta -1.89 -0.43 6.33; Ta -0.39 2.18 6.33; Ta 5.68 2.17 3.44; Ta -0.38 -3.04 6.35; N 4.14 3.05 4.92; Si -2.12 3.72 -5.77; Ta 2.62 2.19 6.33; Si -4.37 -0.20 -5.78; N -4.89 -2.17 4.92; Si 2.41 3.72 -5.78; Mo -5.52 -3.46 -3.50; Si 5.77 3.07 -3.50; Ta 2.64 -3.04 6.33; Ta 4.14 -0.42 6.32; N -0.39 0.45 7.75; Si -4.39 -2.83 -5.77; Ta -3.39 -3.04 6.33; Mo 4.66 2.41 -5.78; Si -0.99 -0.89 -8.01; N 1.12 -2.16 7.75; Mo 1.29 0.43 -8.02; N 2.62 0.45 7.73; N -1.89 -2.16 7.77; Si -0.96 1.75 -8.04; N 1.12 3.06 7.74; Si 1.31 -2.18 -8.04; N -3.40 0.45 7.72; N -1.91 3.06 7.72; Mo -3.23 0.42 -8.02; Si 1.26 3.03 -8.06; Ta 5.64 2.19 6.32; Mo -0.97 -3.48 -8.03; Si 3.53 -0.89 -8.05; Si -3.22 -2.18 -8.01; Si 3.56 1.75 -8.03; N 4.12 3.06 7.73; Ta 1.10 -0.41 9.24; N -4.90 -2.15 7.73; Ta -0.41 2.23 9.16; Ta -1.91 -0.41 9.25; Ta -0.40 -3.02 9.26; Ta 2.62 2.19 9.19; Ta 2.64 -3.03 9.16; Ta 4.12 -0.39 9.18; Si 0.20 -0.22 -10.19; Ta -3.42 -3.03 9.20; Mo -5.48 -3.49 -8.06; Si 5.79 3.04 -8.03; N -0.41 0.62 10.40; Si -2.11 1.09 -10.30; Si 2.41 1.05 -10.25; Mo -2.10 -1.56 -10.26; Mo 0.17 2.38 -10.33; Si 0.19 -2.89 -10.30; N 2.59 0.45 10.38; N 1.24 -2.24 10.40; Mo 2.44 -1.55 -10.33; N -2.01 -2.22 10.47; N -3.43 0.46 10.38; Ta 5.59 2.19 9.18; N 1.06 3.06 10.51; N -1.92 3.07 10.46; Si -4.33 -0.25 -10.30; Si 2.42 3.69 -10.30; Si -2.06 3.70 -10.42; Mo 4.70 2.38 -10.25; N 4.10 3.05 10.39; Si -4.37 -2.87 -10.35; N -4.95 -2.18 10.51; Si -0.47 1.14 12.11; Si -0.88 -0.88 -12.24; Mo 1.87 0.03 12.33; Si 1.67 -2.55 12.11; Si 1.79 2.65 12.16; Mo -2.75 0.04 12.36; Si -2.63 2.66 12.10; Si -2.59 -2.55 12.17; Si 3.55 1.69 -12.32; Mo -0.42 -3.98 12.37; Si -4.93 -1.34 12.16; Mo -4.94 -3.91 12.05"}, "run_times": ["relaxations with the learned potential PET-MAD, which propose the guest's sites, 3 runs (81 to 141 atoms): 55 to 347 s each on 16 vCPUs (AMD EPYC, Intel Xeon).", "r²SCAN relaxation, 33 runs (81 to 141 atoms): 67 to 2,181 s each on 8 vCPUs (AMD EPYC, AMD EPYC 9755, Intel Xeon).", "r²SCAN single point, with a search for lower electronic states, in the DFT code, 4 runs (81 atoms): 229 to 360 s each on 8 vCPUs (AMD EPYC).", "PBEsol stresses of the perfect crystal, for its lattice, in the DFT code (3 atoms): 20 s on 16 vCPUs (AMD EPYC).", "PBEsol single point, with a search for lower electronic states, in the DFT code, 4 runs (81 atoms): 78 to 279 s each on 8 vCPUs (AMD EPYC).", "RPBE stresses of the perfect crystal, for its lattice, in the DFT code (3 atoms): 19 s on 16 vCPUs (AMD EPYC).", "RPBE single point, with a search for lower electronic states, in the DFT code, 4 runs (81 atoms): 99 to 208 s each on 8 vCPUs (AMD EPYC).", "r²SCAN single point, with a search for lower electronic states, in the DFT code, 2 runs (141 atoms): 48 to 127 s each on one H200.", "r²SCAN single point, with a search for lower electronic states, in the DFT code, 7 runs (141 atoms): 547 to 899 s each on 16 vCPUs (AMD EPYC, Intel Xeon).", "PBEsol single point, with a search for lower electronic states, in the DFT code (141 atoms): 431 s on 16 vCPUs (Intel Xeon 6975P-C).", "PBEsol single point, with a search for lower electronic states, in the DFT code, 2 runs (141 atoms): 24 to 34 s each on one H200.", "RPBE single point, with a search for lower electronic states, in the DFT code (141 atoms): 500 s on 16 vCPUs (Intel Xeon 6975P-C).", "RPBE single point, with a search for lower electronic states, in the DFT code, 2 runs (141 atoms): 24 to 45 s each on one H200.", "r²SCAN single point, with a search for lower electronic states, in the DFT code, 4 runs (141 to 432 atoms): 45 to 110 s each on one H100.", "PBEsol single point, with a search for lower electronic states, in the DFT code, 4 runs (141 to 432 atoms): 20 to 38 s each on one H100.", "RPBE single point, with a search for lower electronic states, in the DFT code, 4 runs (141 to 432 atoms): 22 to 58 s each on one H100.", "rev-vdW-DF2 stresses of the perfect crystal, for its lattice, in the DFT code (3 atoms): 36 s on 16 vCPUs (Intel Xeon).", "rev-vdW-DF2 single point, with a search for lower electronic states, in the DFT code, 2 runs (81 atoms): 112 to 117 s each on 8 vCPUs (AMD EPYC).", "r²SCAN relaxation (432 atoms): 17 s on one H100.", "rev-vdW-DF2 single point, with a search for lower electronic states, in the DFT code, 2 runs (432 atoms): 22 to 34 s each on one H100."]}